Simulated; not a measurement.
{"formula": "Ti4Fe3Cu", "space_group": "P4/mmm", "property": "optical response and colour of a metal", "method": {"name": "r²SCAN", "program": "dft", "known_error": "In our tests on 21 metals, its reflectance near 633 nm missed the measured one by 4 percentage points in the median, but by 19 to 28 in copper, TiN and AuAl₂, and in an earlier test by 38 in VN."}, "notes": ["The spectrum is that of independent particles, without local fields or spin–orbit coupling. The free electrons' damping isn't calculated, but taken as 0.1 eV. The transitions between bands are smeared by 0.1 eV, and their lifetimes, which would smooth peaks and dips, are left out.", "A reflectance is a flat surface's at normal incidence, and the colour is that of its mirror reflection in daylight. They and ε are means over polarisations. The film is free-standing and has that mean ε, and the sunlight is AM1.5G. The sphere is far smaller than the wavelength, and a value for a range is a mean over photon energy. The dip is the lowest clear local minimum from 390 to 750 nm, and its place is only rough.", "These are the figures of the magnetic order that is given, and can change much with that order. The plasma energy and colour can be far off if the moments are false.", "The lowest plasmon is taken as the first energy at which ε₁ rises through zero with an ε₂ under 2, or under 5 if that zero is sharp. The strongest peak of energy loss can lie far higher. Over 8 eV ε₁ often grazes zero, so the plasmon can be many eV wide, and another zero could have counted. Its energy hasn't been tested against measurement.", "The remaining notes are on the crystal's structure and ground state.", "r²SCAN puts the magnetic metals Cr, Fe and Co too low in energy beside many of their compounds, so one that has been made can seem unstable, most of all where that element is among its competing phases.", "r²SCAN can give a metal moments that are too large, or that the real one lacks, and can choose the wrong order."], "values": {"unscreened_plasma_energy_of_free_electrons_eV": 4.37, "least_unscreened_plasma_energy_over_polarisations_eV": 3.84, "polarisation_of_plasmon_and_onset": "across c", "lowest_plasmon_eV": 15.4, "interband_onset_eV": null, "reflectance_percent": {"450 nm": 49, "550 nm": 51, "633 nm": 52, "650 nm": 52}, "permittivity_at_633_nm": {"ε1": 4.6, "ε2": 21}, "dip_in_reflectance": {"wavelength_nm": 470, "reflectance_percent": 48}, "interband_ε2": {"0.5 eV": 45, "0.75 eV": 34, "1 eV": 27, "1.25 eV": 23, "1.5 eV": 24, "2 eV": 21, "3 eV": 20, "5 eV": 11}, "colour_CIELAB": {"L*": 76, "a*": 1, "b*": 2, "C*": 2}, "sunlight_absorbed_by_an_opaque_piece_percent": 44, "daylight_through_a_10_nm_film_percent": 22, "width_of_hyperbolic_range_eV": 0.0, "absorption_of_a_small_sphere_in_water_um2_per_um3": {"400 to 700 nm": 11, "700 to 1350 nm": 5.3}, "mean_interband_ε2_from_800_to_2500_nm": 29}, "structure": {"cell": {"a": 2.995, "c": 12.049}, "sites": [["Ti", "2g", 0, 0, 0.1221], ["Ti", "2g", 0, 0, 0.3657], ["Fe", "1c", 0.5, 0.5, 0], ["Fe", "2h", 0.5, 0.5, 0.2496], ["Cu", "1d", 0.5, 0.5, 0.5]], "relaxed_in": "r²SCAN", "starting_structure": "a calculated one from the Alexandria database"}, "ground_state": {"method": "r²SCAN", "program": "dft", "energy_above_hull_meV_per_atom": 25, "magnetic_order": "ferrimagnetic"}, "notes_on_the_results": {"notes": ["The free electrons' plasma energy is 4.37 eV (4.6 across c and 3.8 along c). The plasmon is given for light polarised across c, where the crystal conducts best. That polarisation's ε₁ first rises through zero at 1.16 eV, but with an ε₂ of 25 that is too damped to count as a plasmon. The lowest zero that is sharp, or has little loss, is the plasmon at 15.40 eV.", "Up to 8 eV, the mean ε₂ of the transitions between bands has a local peak of 23 at 3.4 eV. For light polarised across c, the ε₂ of the transitions between bands is already over 1 at 0.3 eV, the lowest energy that is looked at, so no onset is given. A clear window, in which it stays under 1 just above the plasmon, is looked for only where the plasmon lies under 5 eV.", "The absorption of a small sphere of it in water has no strong, clear peak between 0.5 and 5 eV, but rises to 46 μm² per μm³ by 5 eV. The sphere's plasmon needs ε₁ near −3.5 and a small ε₂.", "From 3.44 eV to 3.54 eV, ε₁ is negative for one polarisation and positive for another. But to count as hyperbolic it has to be larger in size than ε₂ in both, and no such range is 0.05 eV wide. Within that stretch it comes nearest at 3.49 eV, where ε is 0.83 + 23i across c and −0.78 + 22i along c."]}, "run_times": {"this_property": ["r²SCAN single point with independent-particle optics (8 atoms, 864 k-points, 432-point k-mesh for the optics, 131 bands, k·p interpolation between the k-points, spin-polarised): 3.1 min on 4 vCPUs (AMD EPYC)."]}}